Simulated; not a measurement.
{"material": "amorphous SiO₂/largely crystalline HfO₂ with an oxide layer of 50% Ca and 50% Pb", "family": "dipole layers between amorphous silica and largely crystalline hafnia", "design": {"dopant": "Ca", "codopant": "Pb", "share": 50}, "added_cations_1e14_per_cm2": {"Ca": 3.63, "Pb": 3.63}, "method": "Learned potentials made this structure. NEP89 quenched the two films, and PET-MAD relaxed them, and then, with every mass set to 25 u, melted the middle of the stack at 5000 K, held it at 3200 K for 4.5 ps, cooled it to 1400 K in 9 ps and then to 100 K, and relaxed it. r²SCAN at 500 eV (PAW, Γ point, dipole correction) then relaxed it for up to 12 steps, towards 0.12 eV/Å. Atoms tagged 0 stayed where the potentials put them, and those tagged 2 moved as one body. The undoped stacks' and crystalline oxides' values were calculated beforehand in the DFT code, with the same PAW files. A threshold shift is the vacuum step of a blank, which is the same stack with a layer of HfO₂, less this stack's.", "check_against_measurements": "This method missed its check: for six elements, differences between mean shifts were 0.32 V off, where 0.25 was allowed and predicting no change gives 0.44. That supports a large change's direction, and not its size. The other quantities are unchecked. No measured shift was compared for Ca. No measured shift was compared for Pb.", "limits": "There is no silicon channel, gate metal or fixed charge, and the layer was put at the interface by hand. The potentials have no explicit long-range electrostatics. PET-MAD's energies favour large dipoles more than r²SCAN's do, so it probably exaggerates differences between layers. The slab's free faces can set its gap. The melt's height is fixed by an assumed volume for each oxide, which the added thickness mostly repeats.", "note": "This is one small glass. Its step scatters from glass to glass by 0.6 to 1.2 V, depending on the layer, so only the mean of many is a prediction. A state's shares are as the DFT code divides it among the atoms, and another division would give other shares.", "zero_of_the_shifts": "The blank only adds HfO₂ to HfO₂, which should shift nothing, yet its vacuum step lies 0.26 ± 0.05 V from that of the stack with no layer, for an unknown cause. So the zero of these shifts is unsure by about that much, and those from the blank were mostly more negative than the measured ones.", "threshold_shift_of_all_cells_V": {"mean": -0.841, "standard_error": 0.073, "cells": 128, "mean_from_the_stack_with_no_layer": -0.576}, "r2SCAN": {"vacuum_step_hafnia_less_silica_eV": -1.756, "slab_gap_eV": 3.348, "highest_filled_state_shares": {"Si": 0.02, "O": 0.75, "Hf": 0.01, "Pb": 0.2, "Ca": 0.01}, "lowest_empty_state_shares": {"Si": 0.02, "O": 0.35, "Hf": 0.02, "Pb": 0.6, "Ca": 0.01}, "threshold_shift_V": -0.11, "largest_force_left_eV_per_angstrom": 0.12, "dopants": {"Ca": {"effective_coordination_number": 5.11, "oxygen_bond_angstrom": 2.354, "share_of_its_oxygens_on_Si": 0.22, "share_of_its_oxygens_on_Hf": 0.78}, "Pb": {"effective_coordination_number": 3.09, "oxygen_bond_angstrom": 2.321, "share_of_its_oxygens_on_Si": 0.83, "share_of_its_oxygens_on_Hf": 0.17}}, "Si_O_Si_bridges": 42, "oxygens_on_one_Si": 12, "O_O_bonds": 0}, "structure_from_the_learned_potentials": {"cell_angstrom": [10.5, 10.5, 29.0], "elements": "Si O O O O Si O Si O O O O O O O O Si O O O O Si Si O Si Si Si Si O O O O O O O O O Si O O O Si Si O O O Si O Si Si Si Si O O Si O O O O O O O Si Si O O Si Si O Si O O O O O O O Hf O O O O O O Hf Hf Hf Hf Hf Hf Hf O O Hf Hf Hf Hf Hf Hf Hf Hf Hf Hf O O O O O Hf O O O Hf O O Hf O O O O O O O O O O O O O Hf O O Hf O O O O O Hf O O O O O Pb O O O Ca Ca O Ca O Ca Pb Pb Pb O O O", "tags": "0000011001100101111111111000100010000001101111100111010010010100111111102211121211121211122221211111122122122111212211122212221222112222111221121111111111111111", "positions_angstrom": [[9.438, 1.567, 7.24], [3.667, 6.087, 7.399], [10.252, 8.343, 5.619], [7.912, 2.169, 7.392], [0.241, 3.894, 8.521], [1.141, 9.483, 10.773], [6.534, 3.185, 15.699], [0.986, 3.529, 7.147], [6.335, 0.138, 7.154], [4.885, 5.779, 11.811], [6.142, 1.89, 11.6], [3.45, 8.221, 8.922], [4.907, 9.695, 5.262], [1.023, 2.397, 10.673], [9.073, 8.654, 8.118], [1.326, 6.725, 12.865], [10.225, 6.592, 12.75], [5.476, 4.0, 10.013], [9.91, 5.679, 11.423], [6.946, 1.202, 13.996], [0.444, 8.127, 10.097], [7.964, 8.46, 12.008], [10.236, 1.041, 16.526], [9.427, 8.028, 12.704], [8.954, 5.213, 10.176], [6.342, 1.71, 7.509], [2.511, 9.424, 8.332], [1.383, 8.343, 5.822], [8.67, 1.574, 16.151], [2.467, 2.821, 7.27], [5.47, 8.047, 7.202], [5.261, 2.635, 6.693], [8.729, 3.316, 14.256], [9.355, 0.16, 6.459], [1.267, 4.969, 6.473], [10.402, 2.577, 6.384], [9.43, 6.233, 8.859], [3.481, 10.419, 5.674], [10.253, 1.352, 8.633], [1.819, 10.255, 9.492], [5.409, 6.512, 9.328], [2.72, 5.62, 6.152], [7.663, 2.33, 14.988], [9.101, 3.553, 10.181], [5.835, 1.675, 9.045], [7.54, 10.086, 12.095], [2.398, 2.446, 11.561], [7.583, 8.795, 5.874], [6.082, 9.27, 6.339], [5.281, 2.448, 10.332], [6.34, 0.619, 12.587], [9.481, 7.803, 9.399], [2.229, 6.995, 5.389], [2.506, 9.218, 11.687], [9.071, 9.065, 6.53], [2.196, 9.582, 5.104], [2.493, 1.196, 12.606], [1.453, 8.596, 7.428], [3.56, 4.339, 5.486], [8.286, 8.147, 10.448], [3.37, 10.364, 7.314], [0.027, 10.312, 11.5], [4.518, 7.212, 8.211], [3.714, 2.834, 6.173], [8.604, 9.405, 14.801], [7.436, 5.51, 10.625], [3.226, 10.237, 12.757], [5.818, 5.494, 10.524], [2.284, 3.839, 12.369], [10.39, 2.713, 9.591], [3.684, 2.257, 10.584], [3.457, 1.497, 5.243], [0.234, 9.857, 21.87], [3.738, 2.083, 22.078], [8.819, 7.189, 16.494], [8.996, 0.678, 20.205], [5.317, 9.208, 16.12], [7.237, 0.611, 23.459], [5.498, 3.965, 20.07], [7.233, 9.857, 21.872], [6.399, 6.834, 15.416], [3.481, 9.006, 18.209], [1.897, 3.406, 20.03], [5.485, 7.018, 23.89], [7.401, 4.751, 19.729], [3.736, 0.609, 23.457], [8.724, 1.999, 18.652], [7.328, 9.942, 19.736], [1.998, 7.401, 18.452], [1.985, 8.448, 22.354], [8.986, 3.201, 22.374], [8.984, 4.575, 23.843], [1.987, 1.761, 23.894], [9.004, 7.268, 18.503], [5.486, 8.448, 22.354], [0.13, 9.942, 19.729], [2.404, 2.074, 18.173], [3.351, 9.585, 16.156], [7.317, 8.548, 15.922], [3.587, 4.732, 19.67], [3.58, 10.126, 19.82], [7.235, 5.868, 23.469], [3.735, 5.868, 23.468], [5.478, 9.078, 20.128], [8.985, 7.017, 23.889], [5.484, 9.822, 23.821], [0.196, 8.486, 18.325], [1.983, 4.575, 23.843], [5.486, 3.2, 22.375], [0.311, 5.946, 18.094], [2.129, 7.938, 16.426], [4.149, 1.33, 19.109], [0.235, 5.867, 23.467], [7.51, 8.868, 17.998], [3.733, 4.608, 21.889], [0.236, 0.611, 23.457], [7.7, 3.674, 18.077], [1.704, 0.655, 19.49], [6.975, 1.107, 18.684], [0.234, 4.609, 21.888], [5.485, 4.576, 23.843], [7.236, 4.61, 21.888], [1.936, 8.697, 20.234], [0.236, 2.086, 22.079], [8.988, 9.82, 23.822], [1.984, 7.017, 23.888], [0.467, 2.385, 17.188], [3.736, 7.331, 22.072], [0.234, 7.331, 22.071], [8.986, 8.447, 22.354], [9.111, 5.921, 20.071], [9.141, 3.367, 20.164], [1.987, 3.2, 22.374], [8.986, 1.76, 23.896], [7.235, 7.331, 22.071], [7.237, 2.086, 22.08], [0.488, 0.146, 15.462], [7.077, 6.323, 18.628], [0.326, 4.868, 19.798], [5.488, 1.76, 23.896], [1.986, 9.822, 23.822], [1.922, 5.995, 20.116], [8.906, 8.614, 20.202], [3.731, 9.856, 21.869], [0.437, 3.958, 14.336], [6.8, 7.665, 12.702], [2.986, 9.622, 14.2], [3.525, 3.694, 17.949], [5.396, 7.704, 18.084], [0.096, 8.212, 15.437], [9.778, 5.865, 14.148], [7.856, 5.214, 15.664], [3.036, 0.971, 16.674], [5.557, 2.613, 17.686], [2.5, 5.801, 11.193], [9.662, 0.482, 13.39], [4.95, 7.174, 13.704], [9.829, 0.332, 17.935], [4.881, 10.368, 12.615], [3.793, 6.331, 18.537]]}, "structure_after_r2SCAN": {"cell_angstrom": [10.5, 10.5, 29.0], "elements": "Si O O O O Si O Si O O O O O O O O Si O O O O Si Si O Si Si Si Si O O O O O O O O O Si O O O Si Si O O O Si O Si Si Si Si O O Si O O O O O O O Si Si O O Si Si O Si O O O O O O O Hf O O O O O O Hf Hf Hf Hf Hf Hf Hf O O Hf Hf Hf Hf Hf Hf Hf Hf Hf Hf O O O O O Hf O O O Hf O O Hf O O O O O O O O O O O O O Hf O O Hf O O O O O Hf O O O O O Pb O O O Ca Ca O Ca O Ca Pb Pb Pb O O O", "tags": "0000011001100101111111111000100010000001101111100111010010010100111111102211121211121211122221211111122122122111212211122212221222112222111221121111111111111111", "positions_angstrom": [[9.438, 1.567, 7.24], [3.667, 6.087, 7.399], [10.252, 8.343, 5.619], [7.912, 2.169, 7.392], [0.241, 3.894, 8.521], [1.158, 9.456, 10.793], [6.36, 3.222, 15.661], [0.986, 3.529, 7.147], [6.335, 0.138, 7.154], [4.814, 5.644, 11.77], [6.039, 1.861, 11.57], [3.45, 8.221, 8.922], [4.907, 9.695, 5.262], [0.974, 2.385, 10.685], [9.073, 8.654, 8.118], [1.239, 6.815, 12.838], [10.151, 6.61, 12.76], [5.577, 3.984, 9.925], [9.875, 5.671, 11.441], [6.844, 1.241, 13.962], [0.449, 8.112, 10.103], [7.864, 8.453, 11.943], [9.986, 1.074, 16.571], [9.262, 7.998, 12.753], [8.932, 5.22, 10.173], [6.342, 1.71, 7.509], [2.511, 9.424, 8.332], [1.383, 8.343, 5.822], [8.43, 1.593, 16.184], [2.467, 2.821, 7.27], [5.47, 8.047, 7.202], [5.261, 2.635, 6.693], [8.623, 3.323, 14.292], [9.355, 0.16, 6.459], [1.267, 4.969, 6.473], [10.402, 2.577, 6.384], [9.43, 6.233, 8.859], [3.481, 10.419, 5.674], [10.253, 1.352, 8.633], [1.809, 10.243, 9.502], [5.401, 6.518, 9.336], [2.72, 5.62, 6.152], [7.504, 2.36, 14.984], [9.076, 3.56, 10.163], [5.773, 1.642, 9.026], [7.471, 10.087, 12.089], [2.353, 2.491, 11.559], [7.583, 8.795, 5.874], [6.082, 9.27, 6.339], [5.237, 2.47, 10.288], [6.259, 0.613, 12.571], [9.494, 7.803, 9.39], [2.229, 6.995, 5.389], [2.542, 9.205, 11.679], [9.071, 9.065, 6.53], [2.196, 9.582, 5.104], [2.51, 1.224, 12.565], [1.453, 8.596, 7.428], [3.56, 4.339, 5.486], [8.302, 8.19, 10.413], [3.37, 10.364, 7.314], [0.075, 10.252, 11.602], [4.518, 7.212, 8.211], [3.714, 2.834, 6.173], [8.304, 9.4, 14.844], [7.426, 5.54, 10.638], [3.175, 10.25, 12.773], [5.807, 5.474, 10.507], [2.166, 3.863, 12.394], [10.369, 2.718, 9.586], [3.632, 2.412, 10.555], [3.457, 1.497, 5.243], [-0.103, 9.946, 21.918], [3.401, 2.172, 22.126], [8.492, 7.178, 16.552], [8.66, 0.742, 20.243], [5.01, 9.148, 16.21], [6.9, 0.7, 23.507], [5.164, 4.031, 20.141], [6.895, 9.945, 21.92], [6.242, 6.874, 15.169], [3.143, 9.057, 18.264], [1.58, 3.469, 20.075], [5.147, 7.106, 23.938], [7.064, 4.805, 19.776], [3.399, 0.698, 23.506], [8.398, 2.05, 18.699], [7.005, 9.998, 19.775], [1.671, 7.453, 18.507], [1.648, 8.537, 22.403], [8.648, 3.29, 22.422], [8.646, 4.664, 23.892], [1.649, 1.85, 23.942], [8.679, 7.314, 18.562], [5.148, 8.536, 22.402], [-0.187, 10.003, 19.773], [2.126, 2.111, 18.19], [3.058, 9.592, 16.19], [7.017, 8.534, 15.952], [3.263, 4.779, 19.706], [3.25, 10.192, 19.865], [6.897, 5.956, 23.517], [3.397, 5.957, 23.516], [5.15, 9.138, 20.183], [8.647, 7.105, 23.938], [5.146, 9.911, 23.87], [-0.136, 8.543, 18.369], [1.646, 4.664, 23.891], [5.149, 3.288, 22.423], [-0.006, 6.0, 18.14], [1.812, 7.972, 16.469], [3.855, 1.384, 19.156], [-0.103, 5.956, 23.516], [7.212, 8.911, 18.049], [3.396, 4.696, 21.937], [-0.101, 0.7, 23.506], [7.346, 3.711, 18.136], [1.393, 0.715, 19.518], [6.661, 1.142, 18.686], [-0.103, 4.698, 21.936], [5.148, 4.664, 23.891], [6.898, 4.698, 21.936], [1.603, 8.765, 20.287], [-0.102, 2.175, 22.127], [8.651, 9.909, 23.871], [1.647, 7.106, 23.936], [0.236, 2.434, 17.159], [3.398, 7.42, 22.121], [-0.103, 7.419, 22.119], [8.648, 8.535, 22.403], [8.791, 5.974, 20.111], [8.805, 3.426, 20.211], [1.65, 3.288, 22.422], [8.649, 1.848, 23.944], [6.898, 7.419, 22.12], [6.9, 2.174, 22.128], [0.229, 0.117, 15.55], [6.728, 6.392, 18.714], [0.006, 4.918, 19.843], [5.151, 1.849, 23.945], [1.649, 9.911, 23.871], [1.589, 6.06, 20.161], [8.585, 8.682, 20.255], [3.393, 9.945, 21.918], [0.356, 3.945, 14.36], [6.609, 7.646, 12.422], [2.838, 9.7, 14.222], [3.228, 3.745, 17.982], [5.068, 7.791, 18.208], [-0.224, 8.181, 15.497], [9.725, 5.879, 14.17], [7.675, 5.249, 15.509], [2.799, 1.0, 16.713], [5.265, 2.648, 17.636], [2.39, 5.811, 11.186], [9.524, 0.437, 13.403], [4.795, 7.216, 13.496], [9.562, 0.421, 18.001], [4.833, 10.324, 12.676], [3.471, 6.384, 18.587]]}, "run_times": ["melt and quench of 2 cells with the learned potential PET-MAD, 64 runs (160 atoms): 2,418 to 5,605 s each on 4 vCPUs (AMD EPYC, Intel Xeon).", "r²SCAN relaxation, 128 runs (160 atoms): 101 to 1,026 s each on 16 vCPUs (AMD EPYC, Intel Xeon).", "HSE06 single point, 4 runs (160 atoms): 413 to 654 s each on 16 vCPUs (AMD EPYC)."]}